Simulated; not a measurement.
{"formula": "Ga3Al13", "space_group": "Amm2", "property": "orbital make-up of the electronic states", "method": {"name": "r²SCAN, with Löwdin's projections of the states", "program": "our DFT code", "known_error": "In our tests on 61 crystals, our DFT code and VASP agreed within 0.05 eV on a centre and 1 point on a share nine times in ten, but another choice of orbitals often changes a share by 10 to 60% of itself, and typically moves a centre by 0.1 eV, or by 0.3 for an early metal's d and 0.7 for a metal's p."}, "notes": ["Our DFT code projects the states on free atoms' orbitals, made orthogonal by Löwdin's method, and our own script averages over energy, so counts and shares are approximate.", "A shell's centre is the mean energy of the middle 80% of its filled states, over all its element's atoms, and its marks are the means around their 10% and 90% points. Its count includes its share of the bonds, so a formally empty shell has one too.", "Energies are from the Fermi level, and states are counted down to −17 eV. A shell may have gaps between its marks, so its centre is a mean and needn't be a level. Weight in a distant band can pull a mark far out, and the centre too.", "Densities of states are of both spins, and are converged to about 5%, except beside narrow peaks and in dips. Those at the Fermi level are averaged over about 0.1 eV, so beside a steep edge they take in its tail.", "The rest of the states lies in shells that aren't named, such as most elements' outer s, or in no orbital, as between the atoms."], "values": {"filled_shells": {"Ga 4s": {"electrons_per_atom": 1.1, "centre_eV": -5.83, "lower_mark_eV": -10.7, "upper_mark_eV": -1.1}, "Ga 4p": {"electrons_per_atom": 2.1, "centre_eV": -4.5, "lower_mark_eV": -9.2, "upper_mark_eV": -0.9}, "Al 3p": {"electrons_per_atom": 2.0, "centre_eV": -4.66, "lower_mark_eV": -9.4, "upper_mark_eV": -0.9}}, "states_at_the_fermi_level_per_eV_per_atom": 0.38, "mean_states_per_eV_per_atom_in_ranges_from_the_fermi_level": {"−1.5 to 0 eV": 0.34, "−0.3 to 0 eV": 0.36, "0 to 0.3 eV": 0.42, "0 to 1.5 eV": 0.39}, "shares_at_the_fermi_level_percent": {"Al 3p": 51, "Ga 4p": 11, "Ga 4s": 7, "the rest": 31}, "states_at_the_fermi_level_per_eV_per_atom_of_its_element": {"Ga 4s": 0.13, "Ga 4p": 0.23, "Al 3p": 0.24}}, "structure": {"cell": {"a": 7.95, "b": 8.043, "c": 8.053}, "sites": [["Ga", "2a", 0, 0, 0], ["Ga", "4c", 0.2537, 0, 0.2582], ["Al", "2a", 0, 0, 0.5067], ["Al", "2b", 0.5, 0, 0.0047], ["Al", "2b", 0.5, 0, 0.5076], ["Al", "4c", 0.2502, 0, 0.7547], ["Al", "4d", 0, 0.2482, 0.2542], ["Al", "4e", 0.5, 0.2479, 0.7559], ["Al", "8f", 0.2507, 0.2502, 0.506]], "relaxed_in": "r²SCAN", "starting_structure": "a calculated one from the Alexandria database"}, "ground_state": {"method": "r²SCAN", "program": "our DFT code", "energy_above_hull_meV_per_atom": 40, "magnetic_order": "none"}, "notes_on_the_results": {"notes": ["Within 1.5 eV of the Fermi level the density of states, per eV and atom and averaged over about 0.1 eV, is highest (0.43) at +0.10 eV. Within 1.5 eV of the Fermi level it is lowest (0.32) at −0.60 eV."]}, "run_times": {"this_property": ["Our DFT code, r²SCAN single point with density of states (16 atoms, 180 k-points, 1,296-point k-mesh for the density of states): 40 s on 16 vCPUs (AMD EPYC)."]}}